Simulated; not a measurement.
{"formula": "TlAg2CdCl8", "space_group": "P2/m", "property": "band gap", "method": {"name": "HSE06, without phonons or spin–orbit coupling, but for the values that name the coupling", "program": "dft", "known_error": "We have no test on such magnets, and in our tests on 44 magnetic insulators of 3d metals HSE06 missed the measured gap by 0.7 eV on average."}, "notes": ["Whether the gap is direct is judged in the zone of the magnetic cell, which is twice as large as the crystal's primitive cell and folds its bands.", "That is with the moments along c, and is only an estimate, since a magnet's band edges may be other states in the two methods.", "The remaining notes are on the crystal's structure and ground state.", "r²SCAN+rVV10 can choose the wrong magnetic order, or give one to a crystal that really has none."], "caution": "The crystal's structure or ground state is in some doubt; see the notes after the results.", "structure": {"cell": {"a": 6.074, "b": 7.645, "c": 6.457, "beta": 94.46}, "sites": [["Tl", "1a", 0, 0, 0], ["Ag", "2l", 0.5, 0.2555, 0.5], ["Cd", "1b", 0, 0.5, 0], ["Cl", "2m", 0.2675, 0, 0.3514], ["Cl", "2n", 0.2567, 0.5, 0.3498], ["Cl", "4o", 0.2337, 0.2469, 0.8526]], "relaxed_in": "r²SCAN+rVV10", "starting_structure": "a calculated one from the Alexandria database"}, "values": {"band_gap_eV": 0.6, "gap_type": "direct", "least_direct_gap_eV": 0.6, "band_gap_with_spin_orbit_eV": 0.6, "sizes_of_the_largest_moments_within_atomic_spheres_μB": {"Ag": 0.21, "Cl": 0.13}}, "ground_state": {"method": "r²SCAN+rVV10", "program": "dft", "energy_above_hull_meV_per_atom": 21, "band_gap_eV": 0.28, "band_gap_with_spin_orbit_eV": 0.28, "magnetic_order": "antiferromagnetic"}, "notes_on_the_results": {"notes": ["Spin–orbit coupling doesn't change the gap in r²SCAN+rVV10 on this structure, and so is taken not to change HSE06's.", "The coupling changes the ground state's gap by at most a third, and on average narrows its direct gaps by under a third of the least one, so the bands are taken not to be inverted by it.", "The remaining notes are on the crystal's structure and ground state.", "The crystal's strongest bonds, judged by their lengths, formed layers before its relaxation, and now form a three-dimensional network."]}, "run_times": {"this_property": ["HSE06 single point with band energies, 2 runs (24 atoms, 16 k-points, spin-polarised): 34 s (bands at 4 k-points) and 63 s (bands at 7 k-points) on 32 vCPUs.", "PBEsol+U single point (24 atoms, 6 k-points, spin-polarised): 12 s on 4 vCPUs (AMD EPYC).", "HSE06 single point (24 atoms, 16 k-points, spin-polarised): 42 s on 32 vCPUs (AMD EPYC).", "Together these used 75 vCPU-minutes."]}}